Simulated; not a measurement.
{"formula": "C12H12Cl4N2O4", "space_group": "C2/c", "property": "orbital make-up of the electronic states", "method": {"name": "r²SCAN+rVV10, with Löwdin's projections of the states", "program": "our DFT code", "known_error": "In our tests on 61 crystals, our DFT code and VASP agreed within 0.05 eV on a centre and 1 point on a share nine times in ten, but another choice of orbitals often changes a share by 10 to 60% of itself, and typically moves a centre by 0.1 eV, or by 0.3 for an early metal's d and 0.7 for a metal's p."}, "notes": ["Our DFT code projects the states on free atoms' orbitals, made orthogonal by Löwdin's method, and our own script averages over energy, so counts and shares are approximate.", "A shell's centre is the mean energy of the middle 80% of its filled states, over all its element's atoms, and its marks are the means around their 10% and 90% points. Its count includes its share of the bonds, so a formally empty shell has one too.", "Energies are from the valence-band top, and states are counted down to −12 eV. A shell may have gaps between its marks, so its centre is a mean and needn't be a level. Weight in a distant band can pull a mark far out, and the centre too.", "The shares of the highest filled and the lowest empty state are means over any states that are degenerate with them. Those within 0.3 eV can differ, since a flatter band nearby can outweigh that state.", "The rest of the states lies in shells that aren't named, such as most elements' outer s, or in no orbital, as between the atoms.", "The remaining notes are on the crystal's structure and ground state.", "In a crystal of molecules, the gap in r²SCAN+rVV10 was typically 35 to 45% narrower than by G₀W₀ in our tests."], "caution": "Some of these results are doubtful; see the notes after them.", "values": {"filled_shells": {"C 2p": {"electrons_per_atom": 2.5, "centre_eV": -5.38, "lower_mark_eV": -8.8, "upper_mark_eV": -1.8}, "H 1s": {"electrons_per_atom": 0.7, "centre_eV": -5.2, "lower_mark_eV": -9.1, "upper_mark_eV": -1.4}, "O 2p": {"electrons_per_atom": 4.5, "centre_eV": -3.54, "lower_mark_eV": -7.9, "upper_mark_eV": -1.0}, "N 2p": {"electrons_per_atom": 3.4, "centre_eV": -4.63, "lower_mark_eV": -10.3, "upper_mark_eV": -0.2}, "Cl 3p": {"electrons_per_atom": 5.0, "centre_eV": -3.03, "lower_mark_eV": -6.5, "upper_mark_eV": -0.9}}, "shares_within_0.3_eV_of_the_valence_band_top_percent": {"N 2p": 28, "C 2p": 25, "Cl 3p": 24, "O 2p": 12, "H 1s": 8, "the rest": 2}, "shares_within_0.3_eV_of_the_conduction_band_bottom_percent": {"C 2p": 68, "Cl 3p": 17, "H 1s": 2, "N 2p": 1, "O 2p": 1, "the rest": 11}, "shares_of_the_highest_filled_state_percent": {"Cl 3p": 55, "C 2p": 42, "N 2p": 1, "the rest": 1}, "shares_of_the_lowest_empty_state_percent": {"C 2p": 67, "Cl 3p": 16, "H 1s": 3, "N 2p": 1, "the rest": 12}}, "structure": {"cell": {"a": 22.035, "b": 5.672, "c": 12.281, "beta": 111.19}, "sites": [["C", "8f", 0.0319, 0.057, 0.244], ["C", "8f", 0.0479, 0.0765, 0.6688], ["C", "8f", 0.1127, 0.0851, 0.6552], ["C", "8f", 0.1759, 0.4513, 0.6768], ["C", "8f", 0.1835, 0.2591, 0.8493], ["C", "8f", 0.2293, 0.4728, 0.8757], ["H", "8f", 0.1058, 0.1167, 0.5639], ["H", "8f", 0.138, 0.0829, 0.1828], ["H", "8f", 0.148, 0.2711, 0.8923], ["H", "8f", 0.2105, 0.0935, 0.8737], ["H", "8f", 0.218, 0.3977, 0.4309], ["H", "8f", 0.2197, 0.0793, 0.0865], ["O", "8f", 0.1626, 0.5004, 0.5743], ["O", "8f", 0.2189, 0.419, 0.2636], ["N", "8f", 0.1524, 0.2738, 0.7234], ["Cl", "8f", 0.0095, 0.2715, 0.9178], ["Cl", "8f", 0.0875, 0.2504, 0.3379]], "relaxed_in": "r²SCAN+rVV10", "starting_structure": "a measured one from the Crystallography Open Database"}, "ground_state": {"method": "r²SCAN+rVV10", "program": "our DFT code", "energy_above_hull_meV_per_atom": 303, "magnetic_order": "none"}, "notes_on_the_results": {"notes": ["What a shell has below the lowest energy that is counted, as in the 2s bands of N, O and F, is left out, so its count can be short. That limit may run through a band here, so the marks and centres of N 2p may depend on it.", "The remaining notes are on the crystal's structure and ground state.", "Its volume ends 6% smaller than in the measured structure from which it began. The calculation leaves out thermal and zero-point expansion."]}, "run_times": {"this_property": ["Our DFT code, r²SCAN+rVV10 single point with density of states (68 atoms, 75 k-points, 500-point k-mesh for the density of states): 5.8 min on 16 vCPUs (Intel Xeon)."]}}